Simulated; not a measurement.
{"formula": "Sr3Mg2Cu2As4", "space_group": "P-3m1", "property": "surface energy and band edges", "of": {"face": "(1 0 -1 2)", "termination": "half a plane of Sr, with Cu at 0.23 Å beneath it as cut"}, "method": {"name": "r²SCAN on a slab, with HSE06 for the band edges that are marked so", "program": "dft", "known_error": "In our tests on ten faces, ionisation energies were on average 0.4 eV off in HSE06 and 0.8 in r²SCAN, and up to 1.1 and 1.7 too low (MgO), and seven faces' affinities 0.3 and 0.4 eV off on average, and up to 0.9 and 1.2; the surface energy is untested."}, "notes": ["The cut leaves half of one plane on each side, and a face that ends in a whole plane can have very different values.", "The cut breaks 9.2 Sr–As (3.18 to 3.27 Å), 2.6 Cu–As (2.49 Å) and 2.6 Mg–As (2.63 Å) bonds per nm², for the two new faces together.", "The slab is bare and stoichiometric. A learned potential (PET-OMat) chose its cut and starting positions, from which r²SCAN relaxed it, with its middle held. A reconstruction may have been missed."], "values": {"surface_energy_J_per_m2": 0.72, "ionisation_energy_eV": 2.61, "electron_affinity_eV": 2.03, "ionisation_energy_hse06_eV": 2.81, "electron_affinity_hse06_eV": 1.82, "gap_at_face_eV": 0.59, "tensile_surface_stress_averaged_over_directions_N_per_m": 0.2, "outer_atoms_move_out_from_slab_middle_A": {"Sr": -0.42}}, "structure": {"cell": {"a": 4.317, "c": 15.979}, "sites": [["Sr", "1a", 0, 0, 0], ["Sr", "2c", 0, 0, 0.265], ["Mg", "2d", "1/3", "2/3", 0.4405], ["Cu", "2d", "1/3", "2/3", 0.867], ["As", "2d", "1/3", "2/3", 0.1325], ["As", "2d", "1/3", "2/3", 0.6113]], "relaxed_in": "r²SCAN", "starting_structure": "a calculated one from the Alexandria database", "slab": {"atoms": 132, "thickness_A": 20.3, "surface_cell": {"a": 8.63, "b": 17.64, "gamma": 90.0}}}, "ground_state": {"method": "r²SCAN", "program": "dft", "energy_above_hull_meV_per_atom": 7, "magnetic_order": "none"}, "notes_on_the_results": {"notes": ["The remaining notes are on the crystal's structure and ground state.", "At its size, the gap in r²SCAN is typically 20 to 40% too narrow, by our tests, and can be under half the real one."]}, "run_times": {"this_property": ["The learned potential PET-OMat, first guess at the structure, which DFT may not use (11 atoms): 9 s on 4 vCPUs (AMD EPYC).", "The learned potential PET-OMat, screening and relaxations of candidate slabs, 4 runs (at most 128 atoms): from 21 s (1 face) to 4.9 min (13 faces) on 16 vCPUs, summing to 8.1 min.", "r²SCAN relaxation in a fixed cell (11 atoms, 36 k-points, cell with vacuum, 4 steps): 15 s on 4 vCPUs (AMD EPYC).", "r²SCAN relaxation in a fixed cell, 6 runs (cell with vacuum): from 11 s (22 atoms, 36 k-points, 2 steps) to 3.8 min (132 atoms, 6 k-points, 5 steps) on 16 vCPUs (AMD EPYC), summing to 11 min.", "r²SCAN single point, 6 runs: from 7 s (11 atoms, 16 k-points, cell with vacuum) to 30 s (11 atoms, 140 k-points) on 4 vCPUs (AMD EPYC), summing to 1.8 min.", "r²SCAN single point, 11 runs: from 16 s (22 atoms, 80 k-points) to 4.2 min (66 atoms, 52 k-points, cell with vacuum) on 16 vCPUs (AMD EPYC), summing to 18 min.", "r²SCAN single point with band energies, 2 runs (cell with vacuum): 15 s (22 atoms, 49 k-points, bands at 16 k-points) and 8.3 min (132 atoms, 8 k-points, bands at 14 k-points) on 16 vCPUs (AMD EPYC).", "r²SCAN single point with band energies (11 atoms, 98 k-points, bands at 1 k-point): 10 s on 4 vCPUs (AMD EPYC).", "HSE06 single point with band energies (11 atoms, 98 k-points, bands at 1 k-point): 30 s on 16 vCPUs (AMD EPYC).", "HSE06 single point with band energies (11 atoms, 98 k-points, bands at 1 k-point): 44 s on 16 vCPUs (AMD EPYC).", "HSE06 single point, 3 runs (cell with vacuum): from 15 s (11 atoms, 16 k-points) to 6.0 min (88 atoms, 2 k-points) on 16 vCPUs (AMD EPYC), summing to 11 min.", "Together these used 15 vCPU-hours.", "These runs were for 4 cuts of its faces together."]}}